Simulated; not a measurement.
{"formula": "AgPuH2Cl8", "space_group": "P-1", "property": "refractive index and optical absorption", "method": {"name": "r²SCAN+rVV10 by independent particles, moved to HSE06's gap, without excitons, local fields, phonons or spin–orbit coupling", "program": "dft", "known_error": "We have no test on magnets, and in our tests on 54 other crystals with direct gaps over 1.2 eV, it missed the refractive index measured below the gap by 3% on average."}, "notes": ["Spin–orbit coupling, which is left out, splits a partly filled f shell, and may change the gap and this spectrum markedly.", "The onsets share the error of HSE06's gap. We have no test on such magnets, and in our tests on four magnetic dioxides of actinides HSE06 missed the measured gap by 0.3 eV on average.", "Coordinates of k are in the reciprocal axes of the conventional cell.", "The remaining notes are on the crystal's structure and ground state.", "A partly filled 5f shell has several states in r²SCAN, and a calculation can end in one that is up to 0.1 eV per atom above the lowest, with another gap and another ranking of the magnetic orders.", "r²SCAN puts the filled 5f levels of plutonium too high and the empty ones too low, so the real gap may be much wider than r²SCAN's, as it was by 1.5 to 2 eV in our tests of three dioxides.", "With spin–orbit coupling a gap in r²SCAN+rVV10 is usually too narrow, so it needn't be nearer the real one than the gap without.", "r²SCAN+rVV10 can choose the wrong magnetic order, or give one to a crystal that really has none."], "caution": "Some of these results are doubtful; see the notes after them.", "structure": {"cell": {"a": 6.125, "b": 6.587, "c": 7.163, "alpha": 89.43, "beta": 89.77, "gamma": 87.9}, "sites": [["Ag", "1a", 0, 0, 0], ["Pu", "1b", 0, 0, 0.5], ["H", "2i", 0.2655, 0.3577, 0.1786], ["Cl", "2i", 0.2482, 0.835, 0.2427], ["Cl", "2i", 0.2495, 0.838, 0.7586], ["Cl", "2i", 0.2429, 0.3074, 0.4917], ["Cl", "2i", 0.2624, 0.3509, -0.0032]], "relaxed_in": "r²SCAN+rVV10", "starting_structure": "a calculated one from the Alexandria database"}, "values": {"refractive_index_at_long_wavelengths": 2.07, "electronic_permittivity": 4.33, "refractive_index_at_589_nm": 1.74, "refractive_index_at_589_nm_by_polarisation": {"at 3° from c": 0.99, "at 11° from b": 2.01, "at 13° from a": 2.23}, "birefringence_at_long_wavelengths": 0.459, "birefringence_at_589_nm": 1.247, "abbe_number": null, "onset_of_direct_absorption_at_1_per_μm_eV": 1.44, "onset_above_band_gap_eV": 0.07, "onset_of_direct_absorption_at_10_per_μm_eV": 1.58, "direct_absorption_at_589_nm_per_μm": 2.6, "efficiency_of_an_ideal_solar_cell_0.5_μm_thick_by_direct_absorption_percent": 30.6}, "ground_state": {"method": "r²SCAN+rVV10", "program": "dft", "energy_above_hull_meV_per_atom": 33, "magnetic_order": "ferrimagnetic", "kind_of_order_is_decided_in_this_method": false}, "notes_on_the_results": {"notes": ["Every transition is moved up by 0.84 eV, which makes the least direct gap 1.41 eV, as in HSE06. The band gap in HSE06 is 1.37 eV, and without phonons nothing is absorbed between the two.", "The transition across r²SCAN+rVV10's least direct gap, at the zone-boundary point k = (0, 0, 0.5), is forbidden or nearly so: its Kane energy 2|p|²/m is under 0.01 eV. No transition at that point up to 3.0 eV higher has a mean Kane energy of 1 eV.", "The polarisations' onsets lie close together: their spread, from where one reaches 1 per μm to where all do, is 0.05 eV.", "Up to 8 eV, the mean ε₂, smoothed by 0.1 eV, has peaks of 4.2 at 1.7 eV, 1.6 at 3.1 eV, 2.1 at 4.6 eV and 1.9 at 6.6 eV.", "Light of 589 nm lies above the direct gap, so the index there is the real part of a complex one, which we haven't tested and which can change fast with the wavelength. The mean index rises by 0.1757 from 656 to 486 nm, for an Abbe number of 4.4, which doesn't count, since the crystal absorbs at or near those wavelengths.", "The mean indices, the absorption, its onsets and the efficiency are from n and k averaged over the three principal polarisations, whose permittivities are the eigenvalues of the complex tensor. The electronic permittivity is the mean of those eigenvalues in the static limit, and so needn't be the mean index squared. At 589 nm the three polarisations have indices of 0.99, 2.01 and 2.23, and coefficients 4πk/λ of 5.2, 0.23 and 2.4 per μm. Where the polarisations differ much, a real film or powder can be far from their mean, depending on its grains' size and orientation.", "Sunlight (AM1.5G) offers 34.0 mA/cm² above the band gap of 1.37 eV, of which a film 500 nm thick on a mirror, with no reflection at its front, absorbs 31.0. With only the radiative loss of a perfect absorber with that gap, a film's efficiency would be 30.6%. That is as uncertain as the absorption near the edge.", "The shift exceeds the gap that it corrects, so the strength of the absorption near the edge is uncertain. Where that absorption is strong, the index is uncertain too, even at long wavelengths. In a magnet one shift for all transitions is crude, and those within an ion's own shell, which colour many such crystals, are missing. Local fields would lower the index and the absorption most for light polarised perpendicular to its chains. With Pu, spin–orbit coupling could lower the edge by anything from almost nothing to about 1.2 eV, and no value from this spectrum is corrected for that. If p, d or f levels of Pu form a band edge, spin–orbit coupling mixes them, which can brighten a weak or forbidden transition, though not one that parity forbids. r²SCAN+rVV10 misplaces the f levels of Pu, so the transitions from or to them are unreliable.", "The remaining notes are on the crystal's structure and ground state.", "The ground state's moments on plutonium are the spins alone, without the orbital moments that spin–orbit coupling brings. The real moments on plutonium, and their order, may be quite different, or they may vanish.", "The magnetic order is undecided, since the lowest states are too close to rank with confidence."]}, "run_times": {"this_property": ["HSE06 single point with band energies, 2 runs (12 atoms, 36 k-points, bands at 6 k-points, spin-polarised): 7.3 to 12 min each on 16 vCPUs.", "PBEsol+U single point, 2 runs (12 atoms, 8 k-points, spin-polarised): 19 to 25 s each on 4 vCPUs (Intel Xeon).", "PBEsol+U search for the lowest filling of the orbitals (12 atoms, 8 k-points, spin-polarised, light settings): 2.8 min on 4 vCPUs (Intel Xeon).", "r²SCAN+rVV10 single point with independent-particle optics, 2 runs (12 atoms, 144 k-points, spin-polarised): 2.8 min (1 k-point for the optics, 31 empty bands) and 6.5 min (66 empty bands, k·p interpolation between the k-points) on 16 vCPUs.", "Together these used 8.0 vCPU-hours."]}}